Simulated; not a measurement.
{"series": "Guests making the same hops into vacancies of amorphous TaN, in which only the guest changes", "guest": "Ir", "host": "amorphous TaN", "what": "One Ir atom on a site of Ta, hopping into a vacancy of that site's element beside it. A real glass needn't diffuse by vacancies, which can close up, above all when it's warm.", "method": "Plane-wave PAW DFT in our DFT code, in neutral cells at the host's own lattice, with a Gaussian smearing of 0.1 eV and no vibrational terms. r²SCAN relaxed the atoms to about 0.025 eV/Å, and ran climbing-image elastic bands to 0.06, at the one k-point (¼, ¼, ¼) and without the program's default test that a top has only one unstable direction. Its energies are single points with a search for lower electronic states, on a shifted 2×2×2 mesh, with a smooth cutoff centred on 570 eV, and are extrapolated to no smearing. PBEsol and RPBE have the same structures, scaled to the host's volume in that functional, with no relaxation or search of their own, so a very low barrier can come out negative. They start from r²SCAN's state, or for a foreign guest from V to Ni afresh, with a moment on it.", "search": "The learned potential PET-MAD-S 1.6 tried 24 random vacancies, each with up to three of its nearest like atoms. 23 stayed open at both ends of a hop with a barrier, and each took its easiest such hop. r²SCAN ran 12 of them for the host's own atom, and these are among those that it confirmed. So they aren't a fair sample of all its sites, and probably favour that atom over a guest. A guest starts from that atom's band. The potential also relaxed three bowed paths for it, and r²SCAN ran the lowest that went another way, if that was about as low. Other neighbours' hops, and the vacancy's way back round the guest, weren't tried.", "definitions": "The substitution energy is that of exchanging a host atom for the guest, with both elements as reservoirs. It and the binding count from any lower state to which the host relaxed once its atom was put back (host_settled_by_eV). A vacancy's formation energy is against its own element too. The binding is positive where the guest makes the vacancy cheaper to form. The barrier is the path's top over its start. The activation over the host's own atom is the guest's barrier, less that atom's on the same hop and less the binding. An element's reference is its crystal, relaxed in each functional: face-centred cubic Ir; body-centred cubic Ta. A rate is (kT/h) exp(−barrier/kT), with that prefactor assumed, for a guest that is already at the start. It ignores the hop back, and so is no rate of diffusion. Neighbours lie within 0.45 Å of the sum of the two covalent radii. Charges and volumes are Bader's, and are null where the program warned of unstable basins at or beside the guest, and for Be, whose charges proved erratic. Moments are Hirshfeld's, and in a host that is otherwise no magnet a small one on the cell alone may be an artefact. atoms_near lists those within 3.6 Å of the guest, by their x, y and z from it in Å. band is at the one k-point, and gives each image's distance of the guest from its start in Å, and its energy in eV. Of the other bands, an unfinished one was usually stopped as too high, so its top is no saddle, and one to no well ends under 0.05 eV below its top. band's_warnings are the program's own codes. estimated_change_at_a_relaxed_volume_eV comes from the pressures and the bulk modulus, and isn't included in any value.", "lab_check": "This sort of host hasn't been checked. In metallic glasses, changes between guests in the main method's mean activation over the host's own atom missed those in measured activation energies of diffusion by 105% of their size.", "known_errors": "Sites differ, and one guest's barriers in one host scatter by a median 60% of their mean. A missed path leaves a barrier too high. Twice as many bowed paths from another seed moved 48 barriers by a mean of 0.000 eV (0.0% of their mean size). Going from the one k-point to the mesh moved 1309 barriers of voids and vacancies by a mean of 0.05 eV (5% of their mean size), and a 3×3×3 mesh then moved 16 voids' barriers by a mean of 0.02 eV (1% of their mean size). VASP's r²SCAN, on the same structures, differed from 23 barriers by a mean of 0.005 eV (0.5% of their mean size). The test of a top's order left 13 voids' barriers unchanged, 12 of them in metallic glasses. Three more, in trial cells of nitrides, gave no comparison, as the repeat found a lower start. No larger cell was tried.", "the_host": {"cells": "3 periodic cells with no surface, chosen from four or five for a low energy and no strong Bragg peak, though so small a cell can be partly ordered or demixed. Learned potentials quenched them from the melt (NEP89, under 1 GPa, at about 600 K/ps; PET-MAD-S 1.6 at about 300 K/ps), with springs to keep hot anions from pairing. The learned PET-MAD-S 1.6 annealed each briefly and kept whichever of 430 or more local disturbances, swaps of unlike atoms among them, lowered it, and r²SCAN relaxed it to about zero stress. Such a glass can still settle further, and a deposited film can be more porous, less pure or crystalline.", "atoms_in_a_cell": {"N": 56, "Ta": 56}, "in_r²SCAN_without_spin": {"density_g_cm3": 13.41, "one_cell's_rough_bulk_modulus_GPa": 250, "states_at_the_Fermi_level_per_eV_and_atom": 0.26, "mean_Bader_charges_e": {"N": -1.7, "Ta": 1.7}}}, "over_the_hops": {"on_Ta_sites": {"substitution_energy_eV": {"count": 4, "mean": {"r²SCAN": 2.74, "PBEsol": 2.83, "RPBE": 2.48}, "r²SCAN's_range": [1.42], "r²SCAN's_standard_error": 0.46, "methods'_agreement_beyond_0.05_eV": {"on_each_member's_sign": {"agree": 4, "disagree": 0}, "on_each_pair's_order": {"agree": 6, "disagree": 0}}}, "activation_over_the_host's_own_atom_eV": {"count": 1, "mean": {"r²SCAN": -0.59, "PBEsol": -0.76, "RPBE": -0.87}, "methods'_agreement_beyond_0.05_eV": {"on_each_member's_sign": {"agree": 1, "disagree": 0}}}}}, "hops": [{"hop": 1, "cell": 1, "between_sites_of": "Ta", "no_binding": "Beside the vacancy the guest led to an arrangement that is lower for the host's own atom too, and that gain would count as binding.", "substitution_energy_eV": {"r²SCAN": 3.14, "PBEsol": 3.22, "RPBE": 2.96}, "barrier_of_the_host's_own_atom_eV": {"r²SCAN": 1.26, "PBEsol": 1.33, "RPBE": 1.25}, "vacancy's_formation_energy_with_no_guest_eV": {"r²SCAN": 1.42, "PBEsol": 1.67, "RPBE": 1.04}, "in_r²SCAN": {"with_no_vacancy": {"distance_from_the_site_Å": 0.3, "neighbours": {"N": {"count": 4, "shortest_Å": 2.06, "mean_Å": 2.12}, "Ta": {"count": 8, "shortest_Å": 2.61, "mean_Å": 3.04}}, "charge_e": 0.25, "volume_Å³": 16.2, "moment_μB": 0.0}, "at_the_start": {"neighbours": {"N": {"count": 4, "shortest_Å": 2.09, "mean_Å": 2.11}, "Ta": {"count": 7, "shortest_Å": 2.87, "mean_Å": 3.08}}, "charge_e": 0.39, "volume_Å³": 18.6, "moment_μB": 0.0, "atoms_near": "N -1.57 -0.69 -1.19; N 1.73 1.10 0.49; N 1.23 -1.64 -0.56; N -1.05 1.51 1.08; Ta -0.30 -2.16 -1.87; Ta 0.45 2.87 0.40; Ta 0.06 -2.73 1.16; N -1.83 -1.74 1.65; Ta 2.83 -0.92 0.69; Ta 2.14 -0.52 -2.15; Ta -2.42 0.27 1.96; N 1.61 -1.67 2.28; N 1.77 1.41 -2.47; Ta -2.87 -2.02 -0.11"}, "at_the_top": {"neighbours": {"N": {"count": 3, "shortest_Å": 2.01, "mean_Å": 2.15}, "Ta": {"count": 5, "shortest_Å": 2.67, "mean_Å": 2.93}}, "charge_e": 0.23, "volume_Å³": 20.0, "moment_μB": 0.3, "cell's_moment_μB": 0.2, "moment's_size_in_each_method_μB": {"r²SCAN": 0.3, "PBEsol": 0.0, "RPBE": 0.0}, "atoms_near": "N -1.67 -1.06 -0.37; N 1.43 0.54 1.38; N 1.49 0.84 -1.65; N 0.95 -2.37 0.37; Ta 0.13 2.35 1.27; Ta 2.00 -1.36 -1.25; N -1.40 1.11 2.10; Ta -0.56 -2.69 -1.04; Ta 2.72 1.17 -0.05; N 0.55 -1.66 -2.54; Ta 2.56 -1.49 1.55; N -1.43 3.30 0.13"}, "moving_most_across_the_top": "the guest", "at_the_end": {"neighbours": {"N": {"count": 2, "shortest_Å": 2.24, "mean_Å": 2.27}, "Ta": {"count": 7, "shortest_Å": 2.58, "mean_Å": 2.96}}, "charge_e": -0.81, "volume_Å³": 23.6, "moment_μB": 0.0}, "jump_Å": 2.94, "neighbours_left_behind": 9, "other_atoms_that_moved_over_1_Å": ["N 1.1"], "band": [[0.0, 0.0], [0.4, 0.46], [1.0, 0.79], [1.8, -0.38], [2.3, -1.05], [2.7, -1.48], [2.8, -1.83], [2.8, -1.6], [2.9, -1.6], [3.0, -1.66], [2.9, -1.63]], "band's_warnings": ["neb_end_point"], "moved_with_spin": false, "rise_in_the_cell's_pressure_from_start_to_top_GPa": -0.27, "estimated_change_at_a_relaxed_volume_eV": {"barrier": 0.01}}}, {"hop": 2, "cell": 2, "between_sites_of": "Ta", "substitution_energy_eV": {"PBEsol": 3.62, "RPBE": 3.36}, "activation_over_the_host's_own_atom_eV": {"r²SCAN": -0.59, "PBEsol": -0.76, "RPBE": -0.87}, "barrier_of_the_host's_own_atom_eV": {"r²SCAN": 1.63, "RPBE": 1.68}, "vacancy's_formation_energy_with_no_guest_eV": {"r²SCAN": 2.39, "PBEsol": 2.97, "RPBE": 1.88}, "in_r²SCAN": {"with_no_vacancy": {"distance_from_the_site_Å": 0.4, "neighbours": {"N": {"count": 4, "shortest_Å": 2.04, "mean_Å": 2.07}, "Ta": {"count": 8, "shortest_Å": 2.7, "mean_Å": 3.04}}, "charge_e": 0.47, "volume_Å³": 15.4, "moment_μB": 0.0}, "at_the_start": {"neighbours": {"N": {"count": 5, "shortest_Å": 2.06, "mean_Å": 2.13}, "Ta": {"count": 8, "shortest_Å": 2.8, "mean_Å": 3.08}}, "charge_e": 0.55, "volume_Å³": 15.5, "moment_μB": 0.0, "atoms_near": "N 1.13 -0.72 -1.56; N 1.68 0.96 0.74; N -1.18 -1.68 -0.52; N -0.88 0.72 1.82; N -1.64 1.25 -0.93; Ta 0.42 -2.75 0.30; Ta 1.73 -0.71 2.09; Ta -1.73 -1.19 1.89; Ta 0.47 2.43 1.56; N 2.24 -1.86 0.43; Ta 3.19 -0.11 -0.33; Ta -2.73 1.56 1.01; Ta -1.08 3.12 -0.75; Ta -0.48 -2.31 -2.45; N -3.33 -0.68 0.72"}, "at_the_top": {"neighbours": {"N": {"count": 4, "shortest_Å": 1.94, "mean_Å": 2.12}, "Ta": {"count": 8, "shortest_Å": 2.74, "mean_Å": 3.2}}, "charge_e": 0.48, "volume_Å³": 18.0, "moment_μB": 0.0}, "moving_most_across_the_top": "the guest", "at_the_end": {"neighbours": {"N": {"count": 4, "shortest_Å": 2.07, "mean_Å": 2.1}, "Ta": {"count": 6, "shortest_Å": 2.58, "mean_Å": 2.86}}, "charge_e": 0.31, "volume_Å³": 17.1, "moment_μB": 0.0}, "jump_Å": 3.47, "neighbours_left_behind": 11, "other_atoms_that_moved_over_1_Å": [], "band": [[0.0, 0.0], [0.4, 0.11], [0.8, 0.49], [1.1, 0.05], [1.5, 0.17], [1.8, 0.32], [2.2, -0.01], [2.1, -0.42], [2.2, -1.19], [2.8, -0.24], [3.5, -1.06]], "band's_warnings": ["neb_end_point"], "other_bands'_tops_eV": ["0.51"], "moved_with_spin": false, "rise_in_the_cell's_pressure_from_start_to_top_GPa": 0.33, "estimated_change_at_a_relaxed_volume_eV": {"barrier": -0.01}}}, {"hop": 3, "cell": 2, "between_sites_of": "Ta", "no_binding": "The guest's places with and without the vacancy are 1.1 Å apart, so the difference between two sites might count as binding.", "substitution_energy_eV": {"r²SCAN": 2.88, "PBEsol": 2.95, "RPBE": 2.49}, "barrier_of_the_host's_own_atom_eV": {"r²SCAN": 1.21, "PBEsol": 1.28, "RPBE": 1.1}, "vacancy's_formation_energy_with_no_guest_eV": {"r²SCAN": 2.35, "PBEsol": 2.76, "RPBE": 1.87}, "in_r²SCAN": {"with_no_vacancy": {"distance_from_the_site_Å": 1.0, "neighbours": {"N": {"count": 3, "shortest_Å": 2.08, "mean_Å": 2.17}, "Ta": {"count": 7, "shortest_Å": 2.62, "mean_Å": 2.97}}, "charge_e": -0.24, "volume_Å³": 18.9, "moment_μB": 0.0}, "at_the_start": {"neighbours": {"N": {"count": 3, "shortest_Å": 1.89, "mean_Å": 2.04}, "Ta": {"count": 6, "shortest_Å": 2.62, "mean_Å": 3.06}}, "charge_e": 0.39, "volume_Å³": 17.4, "moment_μB": 0.0, "atoms_near": "N 0.40 1.78 -0.48; N 0.08 -1.44 -1.48; N 0.10 -1.89 1.06; N -2.24 1.31 -0.30; Ta 1.71 -1.96 -0.30; Ta -1.32 -2.40 -0.26; Ta 2.54 0.53 1.18; N -1.43 0.33 2.51; N 2.88 -0.27 -0.85; N 1.39 -0.31 2.67; Ta -1.06 2.97 -1.06; Ta 0.24 1.38 3.05; Ta -2.27 2.09 1.60; N 1.74 2.43 1.89; N -2.90 -1.83 0.99; Ta -0.42 -1.32 3.30"}, "at_the_top": {"neighbours": {"N": {"count": 4, "shortest_Å": 1.91, "mean_Å": 2.18}, "Ta": {"count": 6, "shortest_Å": 2.73, "mean_Å": 3.05}}, "charge_e": 0.37, "volume_Å³": 18.3, "moment_μB": 0.0, "atoms_near": "N 0.87 1.70 -0.06; N 0.24 -1.52 -1.27; N -1.92 1.23 0.00; N 0.36 -2.10 1.33; Ta 1.90 -1.95 -0.10; Ta -1.08 -2.52 0.03; Ta -0.68 2.83 -0.72; N -1.21 0.30 2.75; Ta 2.65 0.59 1.33; N 3.05 -0.27 -0.66; N 1.56 -0.31 2.80; Ta -3.32 -0.15 0.18; N -0.86 0.01 -3.34; Ta -2.09 2.07 1.87; N -2.67 -1.93 1.23"}, "moving_most_across_the_top": "the guest", "at_the_end": {"neighbours": {"N": {"count": 3, "shortest_Å": 2.08, "mean_Å": 2.12}, "Ta": {"count": 5, "shortest_Å": 2.6, "mean_Å": 2.78}}, "charge_e": -0.15, "volume_Å³": 19.2, "moment_μB": 0.0}, "jump_Å": 2.21, "neighbours_left_behind": 6, "other_atoms_that_moved_over_1_Å": ["N 1.1"], "band": [[0.0, 0.0], [0.3, 0.45], [0.8, -0.26], [1.2, -0.67], [1.6, -1.22], [1.6, -1.11], [1.6, -0.97], [1.8, -0.93], [2.1, -1.47], [2.2, -1.75]], "moved_with_spin": false, "rise_in_the_cell's_pressure_from_start_to_top_GPa": -0.05, "estimated_change_at_a_relaxed_volume_eV": {"barrier": 0.0}}, "notes_on_the_results": {"doubts": ["At the end, a host atom lies over 1 Å from its place in the hop of the host's own atom."]}}, {"hop": 4, "cell": 3, "between_sites_of": "Ta", "no_barrier": "The guest hardly rests at its start, as its path rises by under 0.05 eV, on the band or in the single points.", "no_binding": "The pair falls from its start with hardly any barrier, so that is no resting place.", "substitution_energy_eV": {"r²SCAN": 1.42, "PBEsol": 1.53, "RPBE": 1.12}, "barrier_of_the_host's_own_atom_eV": {"r²SCAN": 2.21, "PBEsol": 2.28, "RPBE": 2.02}, "vacancy's_formation_energy_with_no_guest_eV": {"PBEsol": 2.16, "RPBE": 1.32}, "in_r²SCAN": {"with_no_vacancy": {"distance_from_the_site_Å": 0.4, "neighbours": {"N": {"count": 3, "shortest_Å": 2.21, "mean_Å": 2.22}, "Ta": {"count": 9, "shortest_Å": 2.65, "mean_Å": 3.02}}, "charge_e": -0.46, "volume_Å³": 18.4, "moment_μB": 0.0}, "at_the_start": {"neighbours": {"N": {"count": 3, "shortest_Å": 2.09, "mean_Å": 2.16}, "Ta": {"count": 9, "shortest_Å": 2.73, "mean_Å": 3.13}}, "charge_e": 0.05, "volume_Å³": 18.8, "moment_μB": 0.0, "atoms_near": "N 1.21 -1.70 0.07; N -1.13 1.08 -1.51; N 0.33 -0.33 2.17; N 2.42 0.83 0.81; Ta -2.68 0.33 -0.43; N -2.09 1.00 1.46; Ta 1.63 -1.41 -1.95; Ta -0.40 1.53 2.45; Ta -1.71 -1.04 2.16; N -0.31 -2.14 -2.07; N 1.43 0.43 -2.77; Ta 2.68 1.21 -1.15; Ta -1.05 -0.34 -3.01; Ta 1.24 -2.20 2.11; N -0.82 -2.82 1.59; Ta 3.27 -1.08 0.41; Ta 0.12 -3.52 -0.35"}}}], "run_times": ["r²SCAN relaxations and elastic bands in our DFT code, for a hop into a vacancy, 8 runs (111 atoms): 43 to 214 s each on one H200.", "searches for lower electronic states, and single points in r²SCAN, PBEsol and RPBE, in our DFT code, 12 runs (111 to 112 atoms): 44 to 150 s each on one H200.", "a search for paths on the learned potential PET-MAD-S 1.6, 4 runs (111 atoms): 506 to 901 s each on 4 vCPUs (AMD EPYC, Intel Xeon).", "r²SCAN relaxations in our DFT code, of a guest on the host's site, 4 runs (112 atoms): 317 to 949 s each on 8 vCPUs (AMD EPYC).", "searches for lower electronic states, and single points in r²SCAN, PBEsol and RPBE, in our DFT code, 3 runs (111 to 112 atoms): 45 to 158 s each on one H100.", "r²SCAN relaxation of an element's crystal in our DFT code, 2 runs (1 atoms): 9 to 21 s each on 8 vCPUs (AMD EPYC).", "PBEsol relaxation of an element's crystal in our DFT code, 2 runs (1 atoms): 7 to 16 s each on 8 vCPUs (AMD EPYC).", "RPBE relaxation of an element's crystal in our DFT code, 2 runs (1 atoms): 7 to 20 s each on 8 vCPUs (AMD EPYC)."]}